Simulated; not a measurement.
{"formula": "ZnSe2O5", "space_group": "Pbcn", "property": "point defect", "of": {"defect": "In on Zn's site"}, "method": {"name": "HSE06 supercell at one k-point, with the atoms held where r²SCAN left them after a search in PBEsol, and corrected for its size", "program": "VASP 6.6.1, with our DFT code for the band gap and the permittivities, and pydefect 0.10.1 for the correction"}, "notes": ["Charges from +1 to −1 were calculated, in a supercell of 128 atoms whose images lie 12.5 Å apart. There, at one mean-value k-point, away from Γ, VASP relaxed twelve defect structures with PBEsol, and then, with r²SCAN, the best at each charge that the defect held. A relaxation stops, often at its first step in the second functional, once it is predicted to gain under 4 meV more in the first or 8 meV in the second, and that gain is counted. One that runs out of steps may have up to 50 meV left. The size correction (after Kumagai and Oba) uses a static permittivity of 9.5 to 15.0 by axis.", "Only the nearest neighbours are listed, so longer bonds may be left out.", "The remaining notes are on the crystal's structure and ground state.", "The gap in r²SCAN is typically 20 to 30% too narrow, by our tests."], "caution": "Some of these results are doubtful; see the notes after them.", "structure": {"cell": {"a": 6.801, "b": 10.436, "c": 6.055}, "sites": [["Zn", "4c", 0, 0.0597, 0.25], ["Se", "8d", 0.1319, 0.3453, 0.0296], ["O", "4c", 0, 0.4309, 0.25], ["O", "8d", 0.1579, 0.0668, 0.5448], ["O", "8d", 0.1951, 0.2097, 0.1569]], "relaxed_in": "r²SCAN", "starting_structure": "a calculated one from the Materials Project"}, "values": {"host_band_gap_eV": 4.41, "stable_charges": null, "transition_levels": [{"charges": "+1/-1", "above_valence_band_eV": null, "below_conduction_band_eV": null}]}, "ground_state": {"method": "r²SCAN", "program": "our DFT code", "energy_above_hull_meV_per_atom": 0, "magnetic_order": "none"}, "notes_on_the_results": {"notes": ["VASP then ran HSE06 on three of the defect's structures and on the perfect cell, with the atoms held. Those are the states that were stable in r²SCAN or might become so, and the hybrid hasn't tested any other charge. The valence-band top is the perfect cell's highest level, moved by r²SCAN's step from its k-point to the true top, and the gap of 4.4 eV is HSE06's by our DFT code.", "The study in r²SCAN has these doubts. At a charge of −1, but for the move of the conduction-band bottom to HSE06's, electrons are bound hardly more deeply than in the perfect crystal, if at all, and may lie on the host. So that charge isn't counted. Whether a charge more negative than +1 is stable isn't known, since that turns on an energy that this method can't give. The hybrid ran only on its structures, so a level beside a charge of −1 isn't settled here either.", "As the Fermi level rises through the gap, the defect's charge seems to go from +1 to −1. (+1/−1) isn't settled, and came out 3.17 eV above the valence-band top and 1.24 eV below the conduction-band bottom. It takes more than one electron at once (negative U), and there the charge 0 lies 0.23 eV higher.", "Counting from the valence-band top, the study from r²SCAN's energies, in the same gap, has (+1/−1) at 3.04 eV. Not all of that study's levels are settled.", "At a charge of +1, it has 6 O at 2.14 to 2.17 Å, where Zn had 6 O at 2.08 to 2.13 Å. At a charge of −1, it has 6 O at 2.08 to 2.19 Å, where Zn had 6 O at 2.08 to 2.13 Å, and one O atom has moved 1.0 Å off its site.", "At a charge of −1, HSE06 leaves a force of 0.7 eV/Å, net of any in the perfect cell, on an atom, so that state might gain up to some tenths of an eV by relaxing.", "HSE06 often makes so wide a gap too narrow, by a few tenths of an eV or, in the widest, by over 2 eV, so levels may lie further from one edge or both than is given, and one just inside the true gap may be missed."], "on_the_method": {"known_error": "Twenty donors' levels were 0.13 eV from measured ones on average, but the eight deeper than 0.1 eV were 0.3 off and the worst 1.2."}}, "run_times": {"this_property": ["Our DFT code, r²SCAN single point (32 atoms, 24 k-points): 18 s on 4 vCPUs (AMD EPYC).", "Our DFT code, HSE06 single point with band energies (32 atoms, 18 k-points, bands at 1 k-point): 2.3 min on 16 vCPUs (AMD EPYC).", "Our DFT code, r²SCAN single point with band energies (32 atoms, 75 k-points, bands at 4 k-points): 12 s on 16 vCPUs (AMD EPYC).", "Our DFT code, r²SCAN DFPT Γ-point phonons, permittivity and Born charges with their ground state (32 atoms, 24 k-points, further k-points of its own for the field's response): 1.7 min on 16 vCPUs (AMD EPYC).", "pydefect, finite-size charge corrections, 13 runs: 2 to 3 s each on 4 vCPUs (AMD EPYC), summing to 32 s.", "Its runs, timed or not, include those on the perfect crystal, and the semilocal search for the defect's structures."]}}